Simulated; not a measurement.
{"formula": "Sr6Au2O", "space_group": "P2_1/c", "property": "Mössbauer parameters", "of": {"nucleus": "197Au"}, "method": {"name": "r²SCAN", "program": "dft", "known_error": "Those of linear gold(I) were 11 to 38% too small, and those of square-planar gold(III) up to 1.9 mm/s off, most of all where the measured one is near zero."}, "notes": ["Spin–orbit coupling is left out, which can move the gradients at and beside Au. In our tests it moved some heavy elements' by next to nothing, and Bi's in Bi₂Se₃ by over half.", "The line was fitted to shifts from −1.47 to +2.45 mm/s, so one outside that range may be further off."], "structure": {"cell": {"a": 7.201, "b": 8.069, "c": 12.313, "beta": 123.38}, "sites": [["Sr", "4e", 0.1099, 0.0337, 0.2347], ["Sr", "4e", 0.2198, 0.6992, 0.0625], ["Sr", "4e", 0.359, 0.1647, 0.0567], ["Au", "4e", 0.2955, 0.1081, 0.7555], ["O", "2a", 0, 0, 0]], "relaxed_in": "r²SCAN", "starting_structure": "a calculated one from the Alexandria database"}, "values": {"sites": {"Au": {"isomer_shift_mm_per_s": null, "quadrupole_splitting_mm_per_s": 1.04, "Vzz_1e21_V_per_m2": 9.83, "asymmetry": 0.06, "Vzz_axis": "at 17° to its shortest bond (to Sr)"}}}, "ground_state": {"method": "r²SCAN", "program": "dft", "energy_above_hull_meV_per_atom": 50, "magnetic_order": "none"}, "notes_on_the_results": {"notes": ["The parameters are for atoms at rest. Velocities are for the γ ray of 77.3 keV. The splitting has the sign of eQVzz, for the ground level's tabulated quadrupole moment Q of +547 mb (Stone, IAEA, INDC(NDS)-0833, 2021).", "At Au the isomer shift comes out as +6.94 mm/s.", "By Löwdin's projections in the DFT code, Au's d orbitals hold 9.67 electrons, and dxy + dx²−y² − (dxz + dyz)/2 − dz² is +0.01, with z along the axis of Vzz. These counts move charge from anions to cations, so they compare only between sites with like neighbours, and to about 0.03 electron. A positive imbalance makes Vzz more positive, but uneven p orbitals, which aren't counted, often outweigh it.", "The isomer shift is against a source in Pt, from the density at the nucleus by a straight line that is fitted to the measured shifts of 12 sites. It misses those by nearly a fifth of their range, so the shift isn't given as a value."]}, "run_times": {"this_property": ["r²SCAN single point with electric field gradients (18 atoms, 336 k-points): 2.1 min on 16 vCPUs (Intel Xeon).", "r²SCAN single point with electric field gradients on a coarser k-mesh as a check (18 atoms, 144 k-points): 2.2 min on 4 vCPUs (Intel Xeon).", "r²SCAN single point (18 atoms, 144 k-points): 43 s on 16 vCPUs (Intel Xeon).", "Together these used 55 vCPU-minutes."]}}